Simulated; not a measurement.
{"formula": "Rh3BiH", "space_group": "Pm-3m", "property": "Bader charges", "method": {"name": "r²SCAN, with Bader's analysis of the density", "program": "our DFT code", "known_error": "In our tests on over 100 crystals, our DFT code's and VASP's mean charges of an element differed by 0.01 e in the median, and by about 0.3 e at most, in perchlorates, where our DFT code's match a calculation with all the electrons."}, "notes": ["A Bader charge is not an oxidation state: in a salt it's usually smaller, and in an alloy it also counts how the atoms share the space.", "Our own script averages the atoms' charges, and gives any maximum of the density on a bond between two like atoms of a non-metal or metalloid to those atoms.", "Electrons between the atoms, as in an electride, count as an atom's unless the density has a maximum there.", "The values leave out spin–orbit coupling."], "structure": {"cell": {"a": 4.041}, "sites": [["Rh", "3c", 0, 0.5, 0.5], ["Bi", "1a", 0, 0, 0], ["H", "1b", 0.5, 0.5, 0.5]], "relaxed_in": "r²SCAN", "starting_structure": "a calculated one from the Open Quantum Materials Database"}, "values": {"mean_charges_e": {"Rh": -0.2, "Bi": 0.72, "H": -0.13}, "mean_basin_volumes_Å3": {"Rh": 15.3, "Bi": 17.4, "H": 2.8}}, "ground_state": {"method": "r²SCAN", "program": "our DFT code", "energy_above_hull_meV_per_atom": 0, "magnetic_order": "none"}, "run_times": {"this_property": ["Our DFT code, r²SCAN single point with Bader charges (5 atoms, 1,372 k-points): 4 s on 4 vCPUs (AMD EPYC)."]}}